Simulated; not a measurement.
{"formula": "Ca2TiNbO6", "space_group": "P2_1/m", "property": "effective masses", "method": {"name": "r²SCAN+U without spin–orbit coupling or phonons, as the bare bands' conductivity masses, averaged over each edge's carriers at 300 K", "program": "The DFT code and BoltzTraP2 26.3.1"}, "notes": ["A carrier's mass is the harmonic mean over directions.", "The distance to the next band is the least at one k-point, among the states within 0.1 eV of the edge.", "The moments are held in their order, which a real crystal may have lost at 300 K. Another order, even of nearly the same energy, can halve or double a heavy mass.", "Values are capped at 50 mₑ. A heavier mass is only rough, and the interpolation's noise can make it far too light.", "These masses can depend strongly on the U, and with the same U two codes differed by a quarter in one of our tests. Real carriers in such a crystal may hop as small polarons, which are left out.", "The remaining notes are on the crystal's structure and ground state.", "r²SCAN+U can choose the wrong magnetic order, or give one to a crystal that really has none.", "A U can give moments to a compound with one d electron that really has none, as it does the metal SrVO₃, and VO₂, whose ions really pair."], "caution": "Some of these results are doubtful; see the notes after them.", "values": {"electron_mass_mₑ": 1.0, "electron_masses_by_direction_mₑ": {"along b": 0.65, "along [101]": 0.72, "along [10−1]": 34}, "electron_density_of_states_mass_mₑ": 2.2, "effective_density_of_conduction_states_at_300_K_per_cm3": 8.1e+19, "distance_to_the_next_conduction_band_of_its_spin_eV": 0.08, "hole_mass_mₑ": 4.6, "hole_masses_by_direction_mₑ": {"along a": 1.8, "along b": 15, "along c": "over 50"}, "hole_density_of_states_mass_mₑ": 8.0, "effective_density_of_valence_states_at_300_K_per_cm3": 5.7e+20, "distance_to_the_next_valence_band_of_its_spin_eV": 0.0}, "structure": {"cell": {"a": 5.468, "b": 7.71, "c": 5.642, "beta": 90.23}, "sites": [["Ca", "2e", 0.014, 0.25, 0.4393], ["Ca", "2e", 0.4852, 0.25, 0.9535], ["Ti", "2a", 0, 0, 0], ["Nb", "2d", 0.5, 0, 0.5], ["O", "2e", 0.5978, 0.25, 0.5305], ["O", "2e", 0.9077, 0.25, 0.0247], ["O", "4f", 0.2112, 0.0489, 0.6985], ["O", "4f", 0.3037, 0.0509, 0.2135]], "relaxed_in": "r²SCAN+U (U = 1.4 eV on Ti)", "starting_structure": "a calculated one from the Open Quantum Materials Database"}, "ground_state": {"method": "r²SCAN+U", "program": "dft", "energy_above_hull_meV_per_atom": 12, "magnetic_order": "antiferromagnetic"}, "notes_on_the_results": {"notes": ["Holes: 1.75 mₑ along a, 14.7 along b and 66 along c, with a harmonic mean of 4.59. Their density-of-states mass, with all bands and valleys, is 8.01 mₑ. At the edge's own wavevector, the next band of its spin lies 0.13 eV lower. Among the states within 0.1 eV of the edge, that vertical distance falls to zero.", "The gap of these bands, 0.43 eV, is well under HSE06's, 1.13, but HSE06 can overstate the gaps of such compounds, so either may be the nearer.", "The real crystal may be a metal, without these band edges.", "The magnetic cell is twice as large as the crystal's primitive cell. That folds the bands, so the next band can be the same one, brought from another wavevector."], "on_the_method": {"known_error": "We have no test on magnets or on bands as narrow as its holes', whose masses depend strongly on the functional and the U, and whose real carriers often hop as small polarons."}}, "run_times": {"this_property": ["r²SCAN+U single point with band energies, 6 runs (40 atoms, 105 k-points, spin-polarised): from 52 s (bands at 1 k-point) to 3.1 min (bands at 256 k-points) on 16 vCPUs (AMD EPYC), summing to 14 min.", "BoltzTraP2, band interpolation and Boltzmann transport (40 atoms, 12 bands, 504 irreducible k-points): 4 s on 4 vCPUs (Intel Xeon).", "Together these used 3.8 vCPU-hours."]}}